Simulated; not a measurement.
{"formula": "Rb2PuI4Cl2", "space_group": "C2/m", "property": "relaxed structure and formation energy", "method": {"name": "r²SCAN+U (U = 1 eV on Pu)", "program": "dft", "known_error": "On 18 oxides and halides of Np and Pu in our tests, each left out of the fit of its elements' energies, it missed measured formation enthalpies by 0.04 eV per atom on average, but, partly against estimated enthalpies, it put some halides 0.05 to 0.27 too low."}, "notes": ["A learned potential took the relaxation's first steps, and DFT finished it. No distortion of lower symmetry was looked for, except any that an order of spins or orbitals brings, so the crystal may be unstable against one.", "The values with spin–orbit coupling rest on a further run, with no atom moved and the spins started along c. All the others leave it out.", "The hull is built from a list of measured and predicted phases of these elements, in the same method. Most of those were relaxed by a learned potential and then loosely by DFT, which in a few left the potential's cell as it was.", "The energies of the metals with a U, and of O₂, F₂ and Cl₂, each have a shift that is fitted to measured formation enthalpies.", "The density takes Pu's mass number as 244.", "The formation energy is relative to bcc Rb, Pu's fitted energy, solid I₂ and Cl₂'s fitted energy.", "Our list of phases has no other structure of this formula, so none was compared.", "The moments on plutonium are the spins alone, without the orbital moment, which opposes the spin and is usually as large or larger. The real moments on plutonium, and their order, may be quite different, or they may vanish.", "Plutonium has no stable isotope, so this crystal is radioactive.", "Its gap is called direct or indirect in the zone of the magnetic cell, which is twice as large as the crystal's primitive cell and folds its bands.", "The formation energy isn't corrected for spin–orbit coupling.", "In our tests on NpO₂ and PuO₂, the gap in r²SCAN+U was 0.9 to 1.4 eV too narrow (against the measured gaps in McCleskey et al., J. Appl. Phys. 113, 013515, 2013).", "r²SCAN+U can choose the wrong magnetic order, or give one to a crystal that really has none."], "caution": "Some of these results are doubtful; see the notes after them.", "values": {"formation_energy_eV_per_atom": -1.67, "energy_above_hull_meV_per_atom": 69, "band_gap_eV": 0.82, "gap_is_direct": true, "least_direct_gap_eV": 0.82, "density_g_per_cm3": 4.5, "volume_Å3_per_atom": 40.77, "magnetic_order": "antiferromagnetic", "kind_of_order_is_decided_in_this_method": true, "net_moment_μB_per_formula_unit": 0.0, "band_gap_with_spin_orbit_eV": 0.87, "dimensions_of_bonding": 3, "is_polar": false, "nearest_neighbours_Å": {"Pu–Cl": 2.59, "Pu–I": 3.01, "Rb–Cl": 3.39}, "neighbours": {"Rb": "1 Cl at 3.39 Å and 8 I at 3.91 to 4.13 Å [2 more Cl at 4.13 Å]", "Pu": "2 Cl at 2.59 Å (180° apart) and 4 I at 3.01 Å [PuCl₂I₄ octahedron]", "I": "1 Pu at 3.01 Å and 4 Rb at 3.91 to 4.13 Å", "Cl": "1 Pu at 2.59 Å and 1 Rb at 3.39 Å"}, "lowest_mixture_of_other_formulas": [{"formula": "Rb2PuI5", "space_group": "Pnma", "share_of_atoms": 0.444, "formation_energy_eV_per_atom": -1.639, "structure_is_by_analogy": true}, {"formula": "RbI3", "space_group": "Pnma", "share_of_atoms": 0.222, "formation_energy_eV_per_atom": -0.909, "structure_is_from": "the Materials Project"}, {"formula": "Rb2PuCl5", "space_group": "Pnma", "share_of_atoms": 0.222, "formation_energy_eV_per_atom": -2.41, "structure_is_from": "the Materials Project"}, {"formula": "PuCl3", "space_group": "P6_3/m", "share_of_atoms": 0.111, "formation_energy_eV_per_atom": -2.461, "structure_is_from": "the Materials Project"}], "energy_above_that_mixture_meV_per_atom": 69}, "structure": {"cell": {"a": 13.287, "b": 8.257, "c": 6.798, "beta": 100.33}, "sites": [["Rb", "4i", 0.3389, 0, 0.7081], ["Pu", "2a", 0, 0, 0], ["I", "8j", 0.1025, 0.2561, 0.7897], ["Cl", "4i", 0.1513, 0, 0.2984]], "relaxed_in": "r²SCAN+U (U = 1 eV on Pu)", "before_relaxation": {"source": "a calculated one from the Alexandria database", "space_group": "C2/m", "cell": {"a": 13.496, "b": 8.46, "c": 6.929, "beta": 101.83}, "sites": [["Rb", "4i", 0.3324, 0, 0.7222], ["Pu", "2a", 0, 0, 0], ["I", "8j", 0.0969, 0.2549, 0.7967], ["Cl", "4i", 0.1556, 0, 0.2883]]}}, "notes_on_the_results": {"notes": ["Occupations of the f shells' natural orbitals, out of 1 for each spin, with U = 1 eV on Pu: Pu, majority 0.99 × 4, 0.32, 0.22, 0.11 and minority 0.10, 0.09, 0.08, 0.03 × 3, 0.00. These 5f orbitals are found without spin–orbit coupling, which would mix them, so the real states are combinations of them.", "The electrons with a U may settle in several states, and this is the lowest that a search found in this cell.", "Spin–orbit coupling changes the gap by at most a third, and on average narrows the direct gaps by under a third of the least one, so the bands are taken not to be inverted by it."]}, "run_times": {"relaxation_and_ground_state": ["The learned potential PET-OMat, first guess at the structure, which DFT may not use (9 atoms): 12 s on 4 vCPUs (AMD EPYC).", "r²SCAN+U single point, 9 runs (spin-polarised): from 52 s (18 atoms, 8 k-points, light settings) to 2.0 min (9 atoms, 30 k-points) on 4 vCPUs (Intel Xeon), summing to 11 min.", "r²SCAN+U single point, 5 runs (spin-polarised): from 22 s (18 atoms, 24 k-points, light settings) to 73 s (9 atoms, 144 k-points) on 16 vCPUs (Intel Xeon), summing to 3.6 min.", "r²SCAN+U search for the lowest filling of the orbitals, 2 runs (spin-polarised, light settings): 57 s (18 atoms, 4 k-points) and 4.0 min (9 atoms, 9 k-points) on 4 vCPUs (Intel Xeon).", "r²SCAN+U relaxation, 4 runs (spin-polarised): from 1.9 min (9 atoms, 120 k-points, 2 steps) to 9.0 min (18 atoms, 72 k-points, 5 steps) on 16 vCPUs (Intel Xeon), summing to 17 min.", "r²SCAN+U single point with band energies, 3 runs (18 atoms, spin-polarised): from 81 s (24 k-points, bands at 10 k-points) to 6.7 min (72 k-points, bands at 106 k-points) on 16 vCPUs (Intel Xeon), summing to 11 min.", "r²SCAN+U+SOC single point with band energies (18 atoms, 24 k-points, bands at 10 k-points): 15 min on 16 vCPUs (Intel Xeon).", "r²SCAN+U+SOC single point with band energies (18 atoms, 24 k-points, with a search for the band edges over many further k-points): 1.7 h on 32 vCPUs (Intel Xeon).", "Together these used 67 vCPU-hours."]}}